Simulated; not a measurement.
{"formula": "Hg2CdSe3", "space_group": "Cc", "property": "lattice thermal conductivity", "of": {"temperature_K": 600}, "method": {"name": "the phonons' Boltzmann equation with three-phonon, four-phonon and isotope scattering but none by electrons, and wave-like tunnelling between branches, on forces from r²SCAN+rVV10", "program": "The DFT code, phono3py 4.13 and FourPhonon 1.3, with our own scripts for the force constants", "known_error": "In our tests near 300 K, some in PBEsol, crystals that were too anharmonic for this method or had imaginary modes came out at 0.3 to 4 times the measured value."}, "notes": ["Hg and Cd are ordered here on sites with like surroundings, over which a real sample may mix them at random. The conductivity is the ordered model's. Scattering by disorder is left out, so the disordered alloy's may be several times lower, above all where it mixes unlike masses.", "An element's sites are numbered in the order in which the structure lists them.", "The supercells' electrons are smeared by 0.2 eV, which weakens any anomaly that comes from the Fermi surface.", "Wavevectors q are in the reciprocal axes of the conventional cell.", "The values leave out spin–orbit coupling."], "caution": "Some of these results are doubtful; see the notes after them.", "structure": {"cell": {"a": 7.507, "b": 13.003, "c": 7.514, "beta": 109.53}, "sites": [["Hg", "4a", 0.001, 0.0832, 0.0008], ["Hg", "4a", 0, 0.2505, 0.5], ["Cd", "4a", 0.5001, 0.0833, 0.4993], ["Se", "4a", 0.3737, 0.4163, 0.1246], ["Se", "4a", 0.377, 0.082, 0.1266], ["Se", "4a", 0.3762, 0.249, 0.6243]], "relaxed_in": "r²SCAN+rVV10", "starting_structure": "a calculated one from the Alexandria database"}, "values": {"conductivity_W_per_m_K": null}, "ground_state": {"method": "r²SCAN+rVV10", "program": "dft", "energy_above_hull_meV_per_atom": 20, "magnetic_order": "none"}, "notes_on_the_results": {"notes": ["The conductivity isn't settled, since in displacements as large as thermal motion's at 600 K the cubic forces are 38.2% of the harmonic ones, and we trust force constants of the lattice at rest only up to 30%. The fitted force constants give no imaginary phonon.", "Its phonons' widths are on average 30.5% of their frequencies, counting none as over 100%, where we trust this perturbation theory only up to 8%. Without four-phonon scattering, whose calculated rates are unsure once they are so high, the mean width would be 8.8%. The solution itself came to 0.28 W/(m K), as a mean over directions. That and the figures below may be far off, and count as no values. In our tests, crystals that were too anharmonic mostly came out at 0.4 to 0.9 times their measured conductivities, but CuI at 4 times. The force constants were fitted to the forces in 142 randomly displaced supercells, without the long-range forces of Born charges, which need a gap.", "By direction, the solution came to 0.28 W/(m K) along a, 0.27 along b and 0.30 along c.", "In r²SCAN+rVV10 the crystal has no gap, or one of under 0.1 eV. Heat that electrons carry, which is most of a good metal's, is left out, and so is their scattering of phonons. In our test, InAs, InSb and black phosphorus, whose calculated gaps are under 0.1 eV, came within 13% of their measured conductivities. Cu, TiC and θ-TaN came within 15% of the lattice's part in published calculations that have that scattering, but W was 4 times as high. Al was about 2 to 3.5 times as high as published even without it. TiN, HfN, TaC and NbC, which were checked for their high values, were 4 to 9 times as high as published lattice parts.", "The heat capacity is 1.43 MJ/(m³ K). In displacements as large as classical thermal motion's, the cubic forces are 38% of the harmonic ones. The strongest bonds set that figure, which says little of a loosely held atom. Over all the modes, most of which carry little heat, the phonons' widths are on average 30.5% of their frequencies, and would be 8.8% without four-phonon scattering. Four-phonon collisions make 52% of the scattering of those that carry the heat.", "Half of the heat is carried by phonons below 31 cm⁻¹, and nine tenths below 83, in a spectrum that reaches 190 and whose widest gap runs from 114 to 137. Half is carried by free paths of over 1.7 nm, in modes that hold 0.92% of the heat capacity. Half is carried by phonons that are faster than 1.4 km/s, and half by those that live longer than 0.81 ps. These medians follow whichever modes still carry the heat, so more scattering can raise them.", "By frequency, in steps of 10 cm⁻¹ from zero, the shares of the heat are 26, 19, 5, 4, 4, 10, 12, 8, 5 and 3%, with 4% above 100. By branch, counted from the lowest at each wavevector, the first 6 carry 24, 19, 1, 1, 1 and 1%, and the other 30 together 53%.", "These are the 8 modes with the largest shares of the heat on this mesh of 810 wavevectors, each with its number of equivalent wavevectors, its frequency, speed and lifetime, and their joint share: branch 1 at q = (1/9, 1/5, 0), ×4, 8 cm⁻¹, 1.5 km/s, 15 ps, 3.4%; branch 2 at q = (0, 1/5, 0), ×2, 7 cm⁻¹, 1.4 km/s, 27 ps, 3.1%; branch 1 at q = (1/9, 0, 0), ×2, 6 cm⁻¹, 1.5 km/s, 25 ps, 3.0%; branch 1 at q = (0, 1/5, 1/9), ×4, 8 cm⁻¹, 1.5 km/s, 12 ps, 2.5%; branch 2 at q = (1/9, 0, −1/9), ×2, 9 cm⁻¹, 1.5 km/s, 19 ps, 2.5%; branch 1 at q = (1/9, 0, −1/9), ×2, 9 cm⁻¹, 1.4 km/s, 20 ps, 2.4%; branch 2 at q = (1/9, 0, 0), ×2, 6 cm⁻¹, 1.3 km/s, 24 ps, 2.2%; branch 2 at q = (0, 0, 1/9), ×2, 6 cm⁻¹, 1.2 km/s, 24 ps, 2.2%. The modes nearest Γ also stand for the longer waves that the mesh misses, so their shares, and those of the lowest frequencies, depend on the mesh. The four-phonon rates are sampled at random, so the lifetime and share of a mode that is scattered mostly that way can be far off.", "It would be 77% higher without four-phonon scattering, the same with one isotope of each element, and the same by relaxation times, which treat every collision as resisting the flow. Tunnelling between modes gives 67% of it, or 0.19 W/(m K), which is left out of the shares of the heat above. Our own correction for the longest sound waves, which phono3py's mesh samples poorly, gives 4% of the conductivity. In grains of 100 nm, whose walls scatter every phonon, it is 0.28 W/(m K), or 100% as much. That includes 0.19 W/(m K) of tunnelling, which was calculated again with the walls' scattering added to the modes' widths. Of the heat in those grains, tunnelling aside, half is carried below 40 cm⁻¹ and nine tenths below 85, and the lowest three branches carry 39%. With tunnelling, the conductivity within such a grain is 0.28 W/(m K) along a, 0.27 along b and 0.29 along c. Tunnelling isn't calculated again for the mean values without four-phonon scattering and with one isotope of each element, but is held at 0.19 W/(m K).", "By the fitted force constants, the lowest optical mode at Γ is 17 cm⁻¹, with 81% of its kinetic energy on Hg (41% on Hg2 and 40% on Hg1) and 18% on Se; and the lowest mode of the waves that double the cell, at q = (1/2, 1/2, 1/2), is 14 cm⁻¹, with 83% of its kinetic energy on Hg (50% on Hg1 and 32% on Hg2) and 15% on Se. Under 40 cm⁻¹ the fit can be off by tens of cm⁻¹, and can hide a weak instability. A mode can be low because its atoms are heavy, so these shares needn't show which atom is held most loosely.", "At 600 K its phonons are strongly damped. Heat then also shifts their frequencies, which is left out, and can change the value by a third or more. This cell is nearly made up of copies of a smaller one, whose branches it folds together, so tunnelling's share isn't settled. In our test, on structures that a learned potential relaxed and with its forces, practically pure MgO, Si and AlN in cells of 16 to 64 atoms got 11 to 25% less conductivity than in their own cells, and up to 22% of it counted as tunnelling, against under 1%.", "A separate calculation of its harmonic spectrum, by frozen waves, found no imaginary mode at its own wavevectors.", "The remaining notes are on the crystal's structure and ground state.", "The ground state's bands, in r²SCAN+rVV10, touch or overlap only slightly, and that functional can close a real gap."]}, "run_times": {"this_property": ["Drawing of randomly displaced supercells: 2 s on 4 vCPUs (AMD EPYC).", "r²SCAN+rVV10 single point, 83 runs: from 70 s (48 atoms, 16 k-points) to 8.8 min (48 atoms, 24 k-points) on 4 vCPUs, summing to 4.0 h.", "r²SCAN+rVV10 single point, 56 runs: from 21 s (36 atoms, 16 k-points) to 2.4 min (60 atoms, 16 k-points) on 16 vCPUs, summing to 50 min.", "r²SCAN+rVV10 single point, 7 runs: from 4 s (36 atoms, 24 k-points) to 4 s (48 atoms, 18 k-points) on one H100 GPU, summing to 28 s.", "phono3py and FourPhonon, phonon Boltzmann transport with three-phonon scattering and randomly sampled four-phonon processes, after a fit of force constants to given forces (12 atoms, 810 three-phonon q-points): 8.4 min on 16 vCPUs (AMD EPYC).", "Together these used 32 vCPU-hours and 28 s of an H100."]}}